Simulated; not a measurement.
{"formula": "Ba5Hg2Sb4O2", "space_group": "C2/m", "property": "band gap", "method": {"name": "HSE06, without phonons or spin–orbit coupling, but for the values that name the coupling", "program": "dft", "known_error": "In our tests on 27 semiconductors to which it gave under 1 eV, HSE06 missed the measured gap by 0.2 eV on average."}, "notes": ["The change that spin–orbit coupling makes to the gap is from HSE06 made self-consistent with it.", "In our tests on 16 gaps under 4 eV, HSE06 with the coupling was 0.2 eV narrower than measured on average, and it can be 1 eV narrower in an ionic crystal.", "Coordinates of k are in the reciprocal axes of the conventional cell."], "caution": "Some of these results are doubtful; see the notes after them.", "structure": {"cell": {"a": 17.016, "b": 5.003, "c": 12.271, "beta": 133.32}, "sites": [["Ba", "2a", 0, 0, 0], ["Ba", "4i", 0.0335, 0, 0.7096], ["Ba", "4i", 0.3042, 0, 0.6502], ["Hg", "4i", 0.2591, 0, 0.1272], ["Sb", "4i", 0.3658, 0, 0.0134], ["Sb", "4i", 0.3925, 0, 0.4388], ["O", "4i", 0.1258, 0, 0.3097]], "relaxed_in": "r²SCAN+rVV10", "starting_structure": "a calculated one, made by putting other elements into a structure from the Materials Project or the Crystallography Open Database and relaxing it with the learned potential PET-OMat"}, "values": {"band_gap_eV": 0.05, "gap_type": "direct", "valence_top_at": "zone-boundary point k = (1, 0, −0.5)", "conduction_bottom_at": "zone-boundary point k = (1, 0, −0.5)", "least_direct_gap_eV": 0.05, "band_gap_with_spin_orbit_eV": 0.0}, "ground_state": {"method": "r²SCAN+rVV10", "program": "dft", "energy_above_hull_meV_per_atom": 0, "band_gap_eV": 0.0, "band_gap_with_spin_orbit_eV": 0.0, "magnetic_order": "none"}, "notes_on_the_results": {"notes": ["With the coupling, any gap is under 0.05 eV.", "The remaining notes are on the crystal's structure and ground state.", "The ground state's bands, in r²SCAN+rVV10, touch or overlap only slightly, and that functional can close a real gap."]}, "run_times": {"this_property": ["HSE06 single point with band energies, 4 runs (13 atoms, 60 k-points): from 39 s (bands at 6 k-points) to 47 s (bands at 10 k-points) on 32 vCPUs (Intel Xeon), summing to 2.9 min.", "HSE06 single point with band energies, 6 runs (13 atoms, 24 k-points): from 36 s (bands at 10 k-points) to 46 s (bands at 6 k-points) on 16 vCPUs, summing to 4.0 min.", "HSE06+SOC single point with band energies (13 atoms, 24 k-points, bands at 3 k-points): 6.3 min on 16 vCPUs (Intel Xeon).", "Together these used 4.3 vCPU-hours."]}}